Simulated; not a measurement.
{"formula": "V2FeCo9", "space_group": "P4/mmm", "property": "relaxed structure and formation energy", "method": {"name": "r²SCAN", "program": "dft", "known_error": "On magnetic metals in our tests, it missed measured formation enthalpies by 0.08 eV per atom and volumes by 2% on average. Its competing phases and elements may have used any of our builds. Put on one zero, their energies agreed within 0.13 meV per atom in nine of ten, but about one magnetic run in fifty ended in another state."}, "notes": ["A learned potential took the relaxation's first steps, and DFT finished it. No distortion of lower symmetry was looked for, except any that an order of spins or orbitals brings, so the crystal may be unstable against one.", "The hull is built from a list of measured and predicted phases of these elements, in the same method. Most of those were relaxed by a learned potential and then loosely by DFT, which in a few left the potential's cell as it was.", "In our tests the cohesive energies of 22 transition metals missed by 0.4 eV per atom on average, and a compound carries its elements' errors in proportion.", "The states at the Fermi level are averaged over about 0.1 eV.", "A label such as Co1 counts that element's sites, in the structure's order.", "The formation energy is relative to bcc V, ferromagnetic bcc Fe and ferromagnetic fcc Co (lower in r²SCAN than its usual form).", "Our list of phases has no other structure of this formula, so none was compared.", "r²SCAN puts the magnetic metals Cr, Fe and Co too low in energy beside many of their compounds, so one that has been made can seem unstable, most of all where that element is among its competing phases. In our tests, the formation energies of CoSb, Co₂P, Zr₂Co, HfCo₂, FeGe, FeSi and Cr₃Si lay about 0.1 to 0.2 eV per atom above measured ones, but those of Pt's alloys with Cr or Fe (CrPt₃, FePt, FePt₃ and Fe₃Pt) lay about as far below.", "r²SCAN can give a metal moments that are too large, or that the real one lacks, and can choose the wrong order."], "structure": {"cell": {"a": 3.518, "c": 10.641}, "sites": [["V", "2g", 0, 0, 0.3348], ["Fe", "1a", 0, 0, 0], ["Co", "1c", 0.5, 0.5, 0], ["Co", "2e", 0, 0.5, 0.5], ["Co", "2h", 0.5, 0.5, 0.3349], ["Co", "4i", 0, 0.5, 0.1674]], "relaxed_in": "r²SCAN", "before_relaxation": {"source": "a calculated one from the Alexandria database", "space_group": "P4/mmm", "cell": {"a": 3.538, "c": 10.609}, "sites": [["V", "2g", 0, 0, 0.3333], ["Fe", "1a", 0, 0, 0], ["Co", "1c", 0.5, 0.5, 0], ["Co", "2e", 0, 0.5, 0.5], ["Co", "2h", 0.5, 0.5, 0.3342], ["Co", "4i", 0, 0.5, 0.1669]]}}, "values": {"formation_energy_eV_per_atom": -0.018, "energy_above_hull_meV_per_atom": 70, "cohesive_energy_eV_per_atom": 4.73, "band_gap_eV": 0.0, "states_at_fermi_level_per_eV_per_atom": 0.82, "unenhanced_sommerfeld_coefficient_mJ_per_K2_per_mol_of_atoms": 1.92, "density_g_per_cm3": 8.68, "volume_Å3_per_atom": 10.98, "magnetic_order": "ferrimagnetic", "kind_of_order_is_decided_in_this_method": true, "net_moment_μB_per_formula_unit": 12.48, "dimensions_of_bonding": 3, "is_polar": false, "nearest_neighbours_Å": {"Co–Co": 2.49, "Fe–Co": 2.49, "V–Co": 2.49}, "neighbours": {"V": "12 Co (8 at 2.49 and 4 at 2.50 Å) [cuboctahedron]", "Fe": "12 Co (4 at 2.49 and 8 at 2.50 Å) [cuboctahedron]", "Co1": "4 Fe at 2.49 Å and 8 Co at 2.50 Å [cuboctahedron]", "Co2": "8 Co at 2.49 Å and 4 V at 2.49 Å [cuboctahedron]", "Co3": "8 Co (4 at 2.49 and 4 at 2.50 Å) and 4 V at 2.49 Å [cuboctahedron]", "Co4": "8 Co (4 at 2.49 and 4 at 2.50 Å), 2 V at 2.50 Å and 2 Fe at 2.50 Å [cuboctahedron]"}, "shortest_distances_of_other_pairs_Å": {"V–V": 3.52, "Fe–Fe": 3.52, "V–Fe": 3.56}, "lowest_mixture_of_other_formulas": [{"formula": "Co", "share_of_atoms": 0.472}, {"formula": "VCo", "space_group": "Pm-3m", "share_of_atoms": 0.333, "formation_energy_eV_per_atom": -0.155, "structure_is_from": "the Materials Project"}, {"formula": "Fe3Co4", "space_group": "I4/mmm", "share_of_atoms": 0.194, "formation_energy_eV_per_atom": -0.189, "structure_is_from": "Alexandria"}], "energy_above_that_mixture_meV_per_atom": 70}, "run_times": {"relaxation_and_ground_state": ["The learned potential PET-OMat, first guess at the structure, which DFT may not use (12 atoms): 8 s on 4 vCPUs (Intel Xeon).", "r²SCAN single point, 2 runs (12 atoms, spin-polarised): 75 s (100 k-points) and 1.9 min (256 k-points, light settings) on 4 vCPUs (Intel Xeon).", "r²SCAN single point (12 atoms, 256 k-points, spin-polarised, light settings): 53 s on 16 vCPUs (AMD EPYC).", "r²SCAN relaxation, 2 runs (spin-polarised): 14 s (12 atoms, 288 k-points, 6 steps) and 1.7 min (24 atoms, 144 k-points, 12 steps) on 16 vCPUs (AMD EPYC).", "r²SCAN single point, 52 runs (12 atoms, 256 k-points, light settings): from 19 s to 7.0 min (spin-polarised) on 4 vCPUs (Intel Xeon), summing to 87 min.", "r²SCAN single point, 14 runs (spin-polarised): from 14 s to 79 s (both of those: 24 atoms, 128 k-points, light settings) on 16 vCPUs, summing to 7.5 min.", "r²SCAN single point, with its SCF unconverged (12 atoms, 256 k-points, spin-polarised, light settings): 5.2 min on 4 vCPUs (Intel Xeon).", "r²SCAN single point with band energies (12 atoms, 726 k-points, bands at 164 k-points, spin-polarised): 21 s on 16 vCPUs (AMD EPYC).", "Together these used 9.2 vCPU-hours."]}}